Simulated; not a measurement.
{"formula": "TiNi9Zn2", "space_group": "P4/mmm", "property": "magnetocrystalline anisotropy and orbital moments", "method": {"name": "r²SCAN with spin–orbit coupling, in the projected form, by second variation, summed by tetrahedra, without the spins' canting", "program": "dft", "known_error": "On 20 ferromagnetic metals in our tests, given their measured structures and orders, it had the measured easy direction for 16 and the anisotropy constant within a factor of two for 10, but another order can reverse its sign. r²SCAN has no unique form for spins that can tilt. On 60 random magnets with small cells, in the DFT code but with smearing, older PAW data and coarser k-meshes, the spin–orbit part in its multicollinear form, which we trust less, differed from the projected form's by a median of 21%, and had the other sign for 6."}, "notes": ["These values belong to the calculated collinear order, which may well not be the real one, and another order would have others.", "The anisotropy field is 2K/M, the magnetic hardness is √(K/μ₀M²), and the bound on the energy product is for a coercivity as large as that field.", "The anisotropy is for 0 K, and includes the dipolar energy. We haven't tested the orbital moments against measurements.", "An element's sites are numbered as they come in the structure.", "The remaining notes are on the crystal's structure and ground state.", "r²SCAN can give a metal moments that are too large, or that the real one lacks, and can choose the wrong order."], "caution": "The crystal's structure or ground state is in some doubt; see the notes after the results.", "values": {"anisotropy_constant_MJ_per_m3": 0.065, "anisotropy_energy_meV_per_magnetic_atom": 0.0068, "easy_axis": "c", "direction_is_clear_of_the_k_point_error": true, "anisotropy_field_T": 0.64, "magnetic_hardness_parameter": 1.12, "bound_on_the_energy_product_kJ_per_m3": 13, "spin_magnetisation_T": 0.25, "orbital_moments_μB": {"spins along c": {"Ti": -0.003, "Ni1": 0.011, "Ni2": 0.033, "Ni3": 0.039, "Ni4": 0.02}, "spins along a": {"Ti": -0.003, "Ni1": 0.01, "Ni2": 0.033, "Ni3": 0.034, "Ni4": 0.019}}}, "structure": {"cell": {"a": 3.551, "c": 10.6}, "sites": [["Ti", "1a", 0, 0, 0], ["Ni", "1c", 0.5, 0.5, 0], ["Ni", "2e", 0, 0.5, 0.5], ["Ni", "2h", 0.5, 0.5, 0.3337], ["Ni", "4i", 0, 0.5, 0.1685], ["Zn", "2g", 0, 0, 0.3357]], "relaxed_in": "r²SCAN", "starting_structure": "a calculated one from the Alexandria database"}, "ground_state": {"method": "r²SCAN", "program": "dft", "energy_above_hull_meV_per_atom": 6, "magnetic_order": "ferromagnetic", "kind_of_order_is_decided_in_this_method": false}, "notes_on_the_results": {"notes": ["Spin–orbit coupling is added to the collinear state by second variation. In r²SCAN the spin moments within atomic spheres are Ti −0.16, Ni1 0.19, Ni2 0.53, Ni3 0.51, Ni4 0.32 μB.", "The easy axis is c. Spins at right angles to it, along a, cost 0.0068 meV per magnetic atom more, so K = 0.065 MJ/m³, to within about 0.025 from the k-points and how they are summed.", "In meV per magnetic atom, the energy along a less that along c is made of +0.0091 from spin–orbit coupling in second variation with smearing, −0.0020 from removing the smearing and −0.0004 from the dipolar fields between the atoms (without a sample's shape). Half the change in each element's spin–orbit energy is Ti +0.0002, Ni +0.0088, Zn −0.0006. That splits what two elements cause together equally between them, and would add up to the first part if second order were exact.", "Orbital moments are means over a site's atoms, projected on orthogonalised (Löwdin) atomic orbitals, in second variation, and positive where parallel to the atom's spin.", "The dipolar part is summed over the spin density of the run without spin–orbit coupling. It leaves out each atom's field on itself, taking an atom to be all the points that lie nearest to it.", "In its projected form, r²SCAN sees the spin density only along the direction that is being tested, so a tilt of the spins away from that direction has no exchange field. Symmetry lets the spins cant when they lie along some of these directions. The projected form leaves out the energy of that canting, which can exceed the whole anisotropy, and reverse its sign.", "The finest k-mesh has 2,304 points. The directions' energies are summed on it by tetrahedra, which have no smearing but converge more slowly with the k-mesh. The density, the spin and orbital moments and the elements' shares have a Gaussian smearing of 0.1 eV. The PAW data and the cutoff, of 528 eV, are the defaults of the DFT code.", "The remaining notes are on the crystal's structure and ground state.", "The magnetic order is undecided, since the lowest states are too close to rank with confidence."]}, "run_times": {"this_property": ["r²SCAN single point (12 atoms, 288 k-points, spin-polarised): 38 s on 4 vCPUs (Intel Xeon).", "NumPy and SciPy, dipolar sum over the spin density: 8 s on 4 vCPUs (Intel Xeon).", "r²SCAN single point with force-theorem magnetic anisotropy, continued from the converged state (12 atoms, 288 k-points, 2,304-point k-mesh for the non-self-consistent bands, spin-polarised): 4.7 min on 4 vCPUs (Intel Xeon).", "Together these used 22 vCPU-minutes."]}}